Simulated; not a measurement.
{"formula": "LiAgHfCl6", "space_group": "P-31c", "property": "orbital make-up of the electronic states", "method": {"name": "r²SCAN, with Löwdin's projections of the states", "program": "our DFT code", "known_error": "In our tests on 61 crystals, our DFT code and VASP agreed within 0.05 eV on a centre and 1 point on a share nine times in ten, but another choice of orbitals often changes a share by 10 to 60% of itself, and typically moves a centre by 0.1 eV, or by 0.3 for an early metal's d and 0.7 for a metal's p."}, "notes": ["Our DFT code projects the states on free atoms' orbitals, made orthogonal by Löwdin's method, and our own script averages over energy, so counts and shares are approximate.", "A shell's centre is the mean energy of the middle 80% of its filled states, over all its element's atoms, and its marks are the means around their 10% and 90% points. Its count includes its share of the bonds, so a formally empty shell has one too.", "Energies are from the valence-band top, and states are counted down to −12 eV, or −17 for Hf 5d and Cl 3p. A shell may have gaps between its marks, so its centre is a mean and needn't be a level. Weight in a distant band can pull a mark far out, and the centre too.", "The shares of the highest filled and the lowest empty state are means over any states that are degenerate with them. Those within 0.3 eV can differ, since a flatter band nearby can outweigh that state.", "The rest of the states lies in shells that aren't named, such as most elements' outer s, or in no orbital, as between the atoms. Most metals' empty p shells aren't projected on, so their neighbours' counts and shares take in part of that weight.", "These states are calculated without spin–orbit coupling, which would split Hf 5d.", "The remaining notes are on the crystal's structure and ground state.", "r²SCAN puts Cu's and Ag's filled d levels too high, so such a compound's gap is typically 1 to 2 eV too narrow, and can close."], "structure": {"cell": {"a": 6.404, "c": 11.925}, "sites": [["Li", "2c", "1/3", "2/3", 0.25], ["Ag", "2b", 0, 0, 0], ["Hf", "2d", "2/3", "1/3", 0.25], ["Cl", "12i", 0.0113, 0.3597, 0.632]], "relaxed_in": "r²SCAN", "starting_structure": "a calculated one from the Alexandria database"}, "values": {"filled_shells": {"Ag 4d": {"electrons_per_atom": 9.9, "centre_eV": -1.41, "lower_mark_eV": -3.1, "upper_mark_eV": -0.3}, "Hf 5d": {"electrons_per_atom": 2.4, "centre_eV": null, "lower_mark_eV": null, "upper_mark_eV": -1.8}, "Cl 3p": {"electrons_per_atom": 5.5, "centre_eV": -2.47, "lower_mark_eV": -4.0, "upper_mark_eV": -1.0}}, "shares_within_0.3_eV_of_the_valence_band_top_percent": {"Ag 4d": 52, "Cl 3p": 45, "Hf 5d": 1, "the rest": 2}, "shares_within_0.3_eV_of_the_conduction_band_bottom_percent": {"Hf 5d": 67, "Cl 3p": 11, "the rest": 21}, "shares_of_the_highest_filled_state_percent": {"Ag 4d": 50, "Cl 3p": 48, "Hf 5d": 1, "the rest": 2}, "shares_of_the_lowest_empty_state_percent": {"Hf 5d": 63, "Cl 3p": 8, "the rest": 29}}, "ground_state": {"method": "r²SCAN", "program": "our DFT code", "energy_above_hull_meV_per_atom": 0, "magnetic_order": "none"}, "notes_on_the_results": {"notes": ["Part of Hf 5d lies far down, among the s bands, which pull its lower mark down to −14.6 eV, and can pull its centre too, which comes out at −4.51 eV, so neither is given as a value."]}, "run_times": {"this_property": ["Our DFT code, r²SCAN single point with density of states (18 atoms, 75 k-points, 500-point k-mesh for the density of states): 35 s on 16 vCPUs (Intel Xeon)."]}}